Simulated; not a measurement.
{"formula": "MgP6N12H4", "space_group": "Cmce", "property": "lattice thermal conductivity", "of": {"temperature_K": 300}, "method": {"name": "the phonons' Boltzmann equation with three-phonon, four-phonon and isotope scattering, and wave-like tunnelling between branches, on forces from r²SCAN", "program": "The DFT code, phono3py 4.13 and FourPhonon 1.3, with our own scripts for the force constants", "known_error": "In our tests near 300 K, some in PBEsol, crystals that were too anharmonic for this method or had imaginary modes came out at 0.3 to 4 times the measured value."}, "notes": ["The crystal is taken as perfectly ordered, and any mixing of its elements on one kind of site, as in a solid solution, would usually lower the conductivity, and greatly if their masses differ widely.", "An element's sites are numbered in the order in which the structure lists them.", "Wavevectors q are in the reciprocal axes of the conventional cell.", "The remaining notes are on the crystal's structure and ground state.", "The gap in r²SCAN is typically 20 to 30% too narrow, by our tests."], "caution": "Some of these results are doubtful; see the notes after them.", "structure": {"cell": {"a": 8.441, "b": 4.838, "c": 21.483}, "sites": [["Mg", "4a", 0, 0, 0], ["P", "8f", 0, 0.0965, 0.2889], ["P", "16g", 0.1646, 0.0041, 0.413], ["N", "8f", 0, 0.0772, 0.774], ["N", "8f", 0, 0.13, 0.4377], ["N", "16g", 0.1525, 0.0212, 0.3343], ["N", "16g", 0.1844, 0.1844, 0.0658], ["H", "16g", 0.2398, 0.0154, 0.1872]], "relaxed_in": "r²SCAN", "starting_structure": "a calculated one from the Materials Project"}, "values": {"conductivity_W_per_m_K": null}, "ground_state": {"method": "r²SCAN", "program": "dft", "energy_above_hull_meV_per_atom": 0, "magnetic_order": "none"}, "notes_on_the_results": {"notes": ["The conductivity isn't settled, since the calculation gives its phonons a mean width of 8.3% of their frequencies, which is too wide for the method, whose limit is 8%. That width may be the method's error, since the crystal has stiff bonds, with phonons up to 3406 cm⁻¹, and where such bonds swing, as in a molecular ion, this method can overstate four-phonon scattering. Without four-phonon scattering, whose calculated rates are unsure once they are so high, the mean width would be 1.2%. The fitted force constants give no imaginary phonon.", "The mesh of phonons is too coarse for it. The solution itself came to 7.16 W/(m K), as a mean over directions. That and the figures below may be far off, and count as no values. In our tests, crystals that were too anharmonic mostly came out at 0.4 to 0.9 times their measured conductivities, but CuI at 4 times. The force constants were fitted to the forces in 36 randomly displaced supercells, with Born charges found by perturbation theory with r²SCAN.", "By direction, the solution came to 6.14 W/(m K) along a, 9.44 along b and 5.91 along c.", "The heat capacity is 2.14 MJ/(m³ K). In displacements as large as classical thermal motion's, the cubic forces are 12% of the harmonic ones. The strongest bonds set that figure, which says little of a loosely held atom. Over all the modes, most of which carry little heat, the phonons' widths are on average 8.3% of their frequencies, and would be 1.2% without four-phonon scattering. Four-phonon collisions make 34% of the scattering of those that carry the heat.", "Half of the heat is carried by phonons below 95 cm⁻¹, and nine tenths below 237, in a spectrum that reaches 3406 and whose widest gap runs from 1384 to 3371. Half is carried by free paths of over 34 nm, in modes that hold 0.80% of the heat capacity. Half is carried by phonons that are faster than 4.6 km/s, and half by those that live longer than 7.4 ps. These medians follow whichever modes still carry the heat, so more scattering can raise them.", "By frequency, in steps of 50 cm⁻¹ from zero, the shares of the heat are 13, 39, 21, 14, 5, 3 and 2%, with 5% above 350. By branch, counted from the lowest at each wavevector, the first 6 carry 17, 14, 15, 5, 5 and 8%, and the other 132 together 35%.", "These are the 8 modes with the largest shares of the heat on this mesh of 90 wavevectors, each with its number of equivalent wavevectors, its frequency, speed and lifetime, and their joint share: branch 3 at q = (0, 0, 1/3), ×2, 44 cm⁻¹, 8.3 km/s, 81 ps, 10.1%; branch 2 at q = (0, 1/5, 1/3), ×4, 86 cm⁻¹, 5.2 km/s, 12 ps, 4.8%; branch 6 at q = (0, 0, 1/3), ×2, 86 cm⁻¹, 7.8 km/s, 21 ps, 4.4%; branch 1 at q = (0, 1/5, 1/3), ×4, 79 cm⁻¹, 5.0 km/s, 12 ps, 4.2%; branch 2 at q = (0, 1/5, 0), ×2, 83 cm⁻¹, 5.5 km/s, 15 ps, 3.9%; branch 1 at q = (1/3, 0, 1/3), ×4, 72 cm⁻¹, 4.1 km/s, 14 ps, 3.2%; branch 1 at q = (1/3, 0, 0), ×2, 69 cm⁻¹, 5.5 km/s, 13 ps, 3.1%; branch 8 at q = (0, 1/5, 0), ×2, 131 cm⁻¹, 7.8 km/s, 6.1 ps, 3.0%. The modes nearest Γ also stand for the longer waves that the mesh misses, so their shares, and those of the lowest frequencies, depend on the mesh. The four-phonon rates are sampled at random, so the lifetime and share of a mode that is scattered mostly that way can be far off.", "It would be 75% higher without four-phonon scattering, the same with one isotope of each element, and the same by relaxation times. The rise without four-phonon scattering is more than those collisions' share suggests, partly since it rests on modes with little other scattering, which are sampled coarsely. Tunnelling between modes gives 10% of it, or 0.68 W/(m K), which is left out of the shares of the heat above. Our own correction for the longest sound waves, which phono3py's mesh samples poorly, gives 6% of the conductivity. In grains of 100 nm, whose walls scatter every phonon, it is 5.05 W/(m K), or 71% as much. That includes 0.69 W/(m K) of tunnelling, which was calculated again with the walls' scattering added to the modes' widths. Of the heat in those grains, tunnelling aside, half is carried below 130 cm⁻¹ and nine tenths below 299, and the lowest three branches carry 36%. With tunnelling, the conductivity within such a grain is 4.87 W/(m K) along a, 6.94 along b and 3.34 along c. Tunnelling isn't calculated again for the mean values without four-phonon scattering and with one isotope of each element, but is held at 0.68 W/(m K).", "By the fitted force constants, the lowest optical mode at Γ is 65 cm⁻¹, moving the atoms mostly along a, with 51% of its kinetic energy on P (30% on P2 and 21% on P1) and 47% on N (18% on N3 and 13% on N4); and the lowest mode of the waves that double the cell, at q = (0, 0, 1/2), is 38 cm⁻¹, moving the atoms mostly along a, with 49% of its kinetic energy on P (32% on P2 and 17% on P1) and 45% on N (15% on N3 and 15% on N4). Under 40 cm⁻¹ the fit can be off by tens of cm⁻¹, and can hide a weak instability. A mode can be low because its atoms are heavy, so these shares needn't show which atom is held most loosely.", "At 300 K its phonons are strongly damped. Heat then also shifts their frequencies, which is left out, and can change the value by a third or more. The widths and the four-phonon share may be too high, and the conductivity too low, since the crystal has stiff bonds, with phonons up to 3406 cm⁻¹, and where such bonds swing, as in a molecular ion, this method can overstate four-phonon scattering. Hydrogen's zero-point motion is large, and its effect on the force constants is left out. In our test, r²SCAN gave LiH 1.5 times its measured conductivity, and NaH 3 times a pressed pellet's.", "A separate calculation of its harmonic spectrum, by frozen waves, found no imaginary mode at its own wavevectors."]}, "run_times": {"this_property": ["Drawing of randomly displaced supercells: 4 s on 4 vCPUs (Intel Xeon).", "r²SCAN single point, 40 runs: from 10 s (138 atoms, 3 k-points) to 32 s (230 atoms, 4 k-points) on 16 vCPUs, summing to 12 min.", "r²SCAN DFPT permittivity and Born charges with their ground state (46 atoms, 24 k-points, further k-points of its own for the field's response): 31 s on 16 vCPUs (AMD EPYC).", "phono3py and FourPhonon, phonon Boltzmann transport with three-phonon scattering and randomly sampled four-phonon processes, after a fit of force constants to given forces (46 atoms, 90 three-phonon q-points): 13 min on 16 vCPUs (AMD EPYC).", "Together these used 7.0 vCPU-hours."]}}